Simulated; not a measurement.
{"formula": "C13H14N2O3S", "space_group": "P-1", "property": "orbital make-up of the electronic states", "method": {"name": "r²SCAN+rVV10, with Löwdin's projections of the states", "program": "our DFT code", "known_error": "In our tests on 61 crystals, our DFT code and VASP agreed within 0.05 eV on a centre and 1 point on a share nine times in ten, but another choice of orbitals often changes a share by 10 to 60% of itself, and typically moves a centre by 0.1 eV, or by 0.3 for an early metal's d and 0.7 for a metal's p."}, "notes": ["Our DFT code projects the states on free atoms' orbitals, made orthogonal by Löwdin's method, and our own script averages over energy, so counts and shares are approximate.", "A shell's centre is the mean energy of the middle 80% of its filled states, over all its element's atoms, and its marks are the means around their 10% and 90% points. Its count includes its share of the bonds, so a formally empty shell has one too.", "Energies are from the valence-band top, and states are counted down to −12 eV. A shell may have gaps between its marks, so its centre is a mean and needn't be a level. Weight in a distant band can pull a mark far out, and the centre too.", "The shares of the highest filled and the lowest empty state are means over any states that are degenerate with them. Those within 0.3 eV can differ, since a flatter band nearby can outweigh that state.", "The rest of the states lies in shells that aren't named, such as most elements' outer s, or in no orbital, as between the atoms.", "The remaining notes are on the crystal's structure and ground state.", "In a crystal of molecules, the gap in r²SCAN+rVV10 was typically 35 to 45% narrower than by G₀W₀ in our tests."], "caution": "Some of these results are doubtful; see the notes after them.", "values": {"filled_shells": {"C 2p": {"electrons_per_atom": 2.7, "centre_eV": -5.06, "lower_mark_eV": -9.2, "upper_mark_eV": -1.3}, "H 1s": {"electrons_per_atom": 0.7, "centre_eV": -5.84, "lower_mark_eV": -9.6, "upper_mark_eV": -2.8}, "O 2p": {"electrons_per_atom": 4.4, "centre_eV": -3.94, "lower_mark_eV": -7.7, "upper_mark_eV": -1.3}, "N 2p": {"electrons_per_atom": 3.6, "centre_eV": -5.89, "lower_mark_eV": -10.1, "upper_mark_eV": -1.1}, "S 3p": {"electrons_per_atom": 4.4, "centre_eV": -1.18, "lower_mark_eV": -4.7, "upper_mark_eV": -0.1}}, "shares_within_0.3_eV_of_the_valence_band_top_percent": {"S 3p": 53, "C 2p": 35, "N 2p": 6, "O 2p": 3, "H 1s": 1, "the rest": 1}, "shares_within_0.3_eV_of_the_conduction_band_bottom_percent": {"C 2p": 77, "O 2p": 10, "N 2p": 5, "S 3p": 4, "H 1s": 1, "the rest": 3}, "shares_of_the_highest_filled_state_percent": {"C 2p": 67, "S 3p": 26, "N 2p": 4, "O 2p": 2, "the rest": 1}, "shares_of_the_lowest_empty_state_percent": {"C 2p": 75, "O 2p": 11, "S 3p": 6, "N 2p": 4, "H 1s": 1, "the rest": 4}}, "structure": {"cell": {"a": 4.843, "b": 11.437, "c": 12.264, "alpha": 114.03, "beta": 89.31, "gamma": 95.27}, "sites": [["C", "2i", 0.0201, 0.3501, 0.247], ["C", "2i", 0.0201, 0.91, 0.1505], ["C", "2i", 0.0283, 0.5788, 0.8198], ["C", "2i", 0.1115, 0.8505, 0.4194], ["C", "2i", 0.1464, 0.5333, 0.2008], ["C", "2i", 0.2149, 0.906, 0.3321], ["C", "2i", 0.2349, 0.8169, 0.5875], ["C", "2i", 0.2344, 0.3905, 0.3319], ["C", "2i", 0.2462, 0.6178, 0.911], ["C", "2i", 0.3623, 0.5732, 0.285], ["C", "2i", 0.3743, 0.2475, 0.9568], ["C", "2i", 0.4059, 0.5024, 0.3513], ["C", "2i", 0.4257, 0.7243, 0.9458], ["H", "2i", 0.0443, 0.8494, 0.6336], ["H", "2i", 0.1087, 0.7383, 0.7688], ["H", "2i", 0.1216, 0.2146, 0.7803], ["H", "2i", 0.1138, 0.5879, 0.1483], ["H", "2i", 0.1828, 0.1011, 0.9976], ["H", "2i", 0.2107, 0.7126, 0.5386], ["H", "2i", 0.2382, 1.0109, 0.378], ["H", "2i", 0.2657, 0.5535, 0.9553], ["H", "2i", 0.2705, 0.3338, 0.3819], ["H", "2i", 0.4089, 0.8477, 0.6512], ["H", "2i", 0.4231, 0.877, 0.3045], ["H", "2i", 0.4264, 0.7924, 0.905], ["H", "2i", 0.4218, 0.4674, 0.5846], ["H", "2i", 0.5012, 0.6578, 0.2979], ["O", "2i", 0.1129, 0.2087, 0.588], ["O", "2i", 0.3009, 0.8761, 0.5056], ["O", "2i", 0.377, 0.3082, 0.8934], ["N", "2i", 0.0208, 0.8622, 0.2328], ["N", "2i", 0.1788, 0.1447, 0.9394], ["S", "2i", 0.2436, 0.0328, 0.153]], "relaxed_in": "r²SCAN+rVV10", "starting_structure": "a measured one from the Crystallography Open Database"}, "ground_state": {"method": "r²SCAN+rVV10", "program": "our DFT code", "energy_above_hull_meV_per_atom": 196, "magnetic_order": "none"}, "notes_on_the_results": {"notes": ["What a shell has below the lowest energy that is counted, as in the 2s bands of N, O and F, is left out, so its count can be short. That limit may run through a band here, so the marks and centres of N 2p may depend on it.", "The remaining notes are on the crystal's structure and ground state.", "Its volume ends 8% smaller than in the measured structure from which it began. The calculation leaves out thermal and zero-point expansion."]}, "run_times": {"this_property": ["Our DFT code, r²SCAN+rVV10 single point with density of states (66 atoms, 45 k-points, 360-point k-mesh for the density of states): 3.9 min on 16 vCPUs (Intel Xeon)."]}}